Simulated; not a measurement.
{"material": "amorphous Hf₅₄Lu₄₆ oxynitride with 29% N", "family": "amorphous high-κ oxides", "design": {"base": "Hf", "second": "Lu", "second_percent": 46, "third": null, "third_percent": 0, "fourth": null, "fourth_percent": 0, "nitrogen": 29}, "nominal_atomic_percent": {"Hf": 21.21, "Lu": 18.07, "N": 17.61, "O": 43.11}, "method": "One cell of this glass, which learned potentials quenched from the melt and DFT then relaxed. One cell's values scatter about the glass's. Springs kept the hot anions from pairing. So fast a quench leaves more disorder than a real glass has, and the composition may really crystallise or unmix. VASP then calculated the cells in r²SCAN+rVV10 at one k-point, without spin. A cell counts as relaxed if no force is over 0.15 eV/Å. A learned potential proposes how the ions follow a strain or a field, and directions in which it slides are pinned. That can leave one cell's modulus a fifth too high. The moduli are Voigt's averages, an upper bound. Neighbours are counted within 1.32 times the cation's usual distance to its three nearest anions, and their means are over the cations. The mean bond length averages each kind of bond's median. The formation energy is from the elements' crystals and molecules, whose runs had their own cutoff and k-meshes, with no correction. The electrons' responses are plain r²SCAN's. The spectrum is of independent electrons on a finer mesh, with the empty bands raised by HSE06's shift. Tauc's line is fitted where α is 30,000 to 200,000 per cm, and no gap is given where it ends well below the cells' lowest transitions. The index is at 633 nm, from ε∞ in a finite field, with that spectrum's dispersion.", "check_against_measurements": {"summary": "Against measurements on dense films and bulk glasses of oxides and oxynitrides, this method's mean error, and its root-mean-square error in a change, were: density 1% low and 5% (45 cases); Young's modulus 18% low and 21% (29 cases); index 1% high and 3% (34 cases); dielectric constant κ 3% low and 37% (76 cases); Tauc gap 13% low and 23% (31 cases, and 1 with no value). Over amorphous materials of all sorts, they were 1% high and 2% for 50 bond lengths, and 1% high and 13% for 53 coordination numbers. No formation energy or thermal conductivity was compared.", "properties": {"density": {"bar": "met", "least_change_taken_as_resolved": "12%"}, "Young's modulus": {"bar": "missed, with an error in a change of 21% (23% among films), against a bar of 11% and 64% for predicting no change", "least_change_taken_as_resolved": "26%"}, "refractive index": {"bar": "missed, with an error in a change of 4.1% among films, against a bar of 3.5% and 19% for predicting no change", "least_change_taken_as_resolved": "7%"}, "dielectric constant κ": {"bar": "missed, with an error in a change of 37% (45% among films), against a bar of 15% and 90% for predicting no change", "least_change_taken_as_resolved": "57%"}, "Tauc gap": {"bar": "missed, with an error in a change of 23%, against a bar of 9% and 39% for predicting no change", "least_change_taken_as_resolved": "26%"}, "mean bond length": {"bar": "missed, with an error in a change of 2.7% among films, against a bar of 2% and 22% for predicting no change", "least_change_taken_as_resolved": "4%"}, "mean coordination number": {"bar": "missed, with an error in a change of 13% (15% among films), against a bar of 10% and 69% for predicting no change", "least_change_taken_as_resolved": "17%"}}}, "atoms_in_the_cell": {"Hf": 21, "Lu": 19, "N": 17, "O": 45}, "density_g_per_cm3": 9.738, "youngs_modulus_gpa": 151.616, "mean_coordination": 5.9, "mean_bond_length_angstrom": 2.198, "formation_energy_ev_per_atom": -3.169, "static_dielectric_constant": 19.957, "refractive_index": 2.244, "tauc_gap_ev": 3.883, "bulk_modulus_gpa": 136.441, "shear_modulus_gpa": 57.658, "electronic_dielectric_constant": 4.802, "hse06_gap_between_levels_at_gamma_ev": 3.782, "failures": [], "structure_from_the_learned_potential": {"cubic_cell_side_angstrom": 11.134, "positions_angstrom": {"Hf": [[2.211, 3.458, 1.603], [7.913, 5.609, 2.819], [10.479, 2.277, 6.603], [10.061, 7.638, 3.684], [2.127, 4.076, 7.122], [6.124, 0.622, 10.969], [4.145, 4.628, 9.602], [7.468, 9.247, 9.55], [1.864, 9.6, 3.235], [10.18, 8.188, 8.63], [5.741, 5.07, 6.705], [3.862, 9.18, 0.071], [3.956, 0.737, 2.174], [0.111, 4.034, 9.516], [10.033, 10.801, 4.54], [9.516, 5.968, 0.102], [7.531, 8.109, 5.944], [1.896, 7.238, 9.394], [4.843, 8.136, 8.014], [2.55, 1.483, 10.221], [1.111, 6.572, 1.372]], "Lu": [[5.511, 3.97, 1.577], [7.775, 3.047, 9.547], [1.624, 7.529, 5.775], [7.674, 2.664, 4.924], [11.056, 1.147, 1.706], [7.973, 0.239, 7.272], [7.942, 1.944, 1.784], [3.444, 4.449, 4.373], [4.842, 10.548, 5.575], [9.749, 9.019, 0.787], [4.835, 7.453, 3.604], [7.011, 9.686, 2.377], [4.916, 1.995, 7.564], [0.142, 4.514, 3.797], [10.305, 0.662, 9.759], [2.062, 10.233, 7.649], [9.397, 5.444, 6.277], [6.405, 6.991, 0.438], [2.179, 1.192, 5.064]], "N": [[6.034, 0.588, 2.03], [8.348, 6.763, 4.586], [0.909, 8.153, 7.801], [2.066, 5.283, 2.671], [7.357, 3.631, 2.999], [3.795, 2.832, 2.791], [0.11, 4.04, 7.439], [9.315, 1.966, 8.204], [4.169, 0.169, 10.819], [7.54, 10.193, 0.183], [3.451, 10.913, 3.909], [9.259, 9.995, 8.818], [10.121, 5.988, 2.295], [3.421, 0.571, 6.748], [5.747, 3.99, 8.555], [11.009, 7.463, 10.458], [6.19, 7.0, 7.081]], "O": [[6.465, 2.616, 0.182], [8.725, 9.759, 5.809], [0.436, 0.553, 6.193], [7.765, 5.218, 0.696], [5.022, 5.725, 4.84], [4.183, 3.596, 6.262], [2.741, 9.955, 1.5], [6.171, 8.937, 4.466], [9.047, 1.148, 5.598], [9.249, 9.507, 3.072], [1.616, 3.261, 5.228], [10.778, 10.703, 0.391], [5.223, 8.554, 1.579], [9.129, 1.949, 0.031], [3.086, 8.977, 9.27], [0.698, 0.187, 3.497], [7.486, 4.31, 6.226], [9.307, 0.972, 3.041], [1.353, 0.239, 9.231], [3.396, 3.375, 11.095], [3.639, 8.858, 6.551], [2.785, 7.971, 3.942], [9.353, 4.695, 9.67], [9.014, 7.275, 7.313], [5.557, 8.403, 10.007], [8.359, 7.554, 10.21], [8.073, 7.677, 1.752], [3.064, 2.825, 8.64], [6.624, 1.094, 8.998], [5.049, 5.411, 0.014], [0.397, 3.053, 2.368], [0.406, 8.325, 2.151], [11.036, 6.362, 5.046], [1.872, 5.134, 9.08], [2.136, 1.371, 1.147], [2.503, 5.677, 6.089], [9.765, 3.595, 5.104], [3.84, 6.476, 8.669], [0.645, 2.376, 10.409], [0.392, 5.026, 0.202], [2.625, 7.411, 0.232], [0.272, 9.034, 4.697], [6.308, 1.161, 6.021], [5.942, 6.032, 2.404], [6.443, 9.638, 7.633]]}}, "structure_relaxed_by_dft": {"cubic_cell_side_angstrom": 11.105, "positions_angstrom": {"Hf": [[2.141, 3.442, 1.564], [7.849, 5.611, 2.831], [10.483, 2.253, 6.586], [10.034, 7.611, 3.688], [2.154, 4.083, 7.109], [6.127, 0.615, 10.948], [4.122, 4.639, 9.586], [7.431, 9.192, 9.499], [1.831, 9.578, 3.185], [10.148, 8.154, 8.611], [5.728, 5.085, 6.7], [3.852, 9.15, 0.054], [3.931, 0.721, 2.143], [0.127, 4.004, 9.507], [10.003, 10.759, 4.529], [9.519, 5.927, 0.133], [7.519, 8.07, 5.928], [1.9, 7.228, 9.357], [4.798, 8.155, 7.976], [2.56, 1.47, 10.204], [1.143, 6.562, 1.376]], "Lu": [[5.431, 3.961, 1.555], [7.728, 3.095, 9.511], [1.653, 7.533, 5.743], [7.663, 2.675, 4.942], [10.954, 1.149, 1.658], [7.97, 0.241, 7.273], [7.889, 1.987, 1.802], [3.45, 4.422, 4.344], [4.853, 10.519, 5.551], [9.714, 8.961, 0.744], [4.814, 7.46, 3.588], [7.017, 9.692, 2.385], [4.922, 1.978, 7.564], [0.153, 4.512, 3.809], [10.294, 0.65, 9.727], [2.004, 10.251, 7.572], [9.436, 5.396, 6.336], [6.402, 7.0, 0.432], [2.179, 1.204, 4.975]], "N": [[6.02, 0.609, 2.01], [8.337, 6.717, 4.594], [0.899, 8.138, 7.777], [2.074, 5.247, 2.67], [7.262, 3.651, 3.04], [3.74, 2.792, 2.788], [0.119, 4.038, 7.419], [9.312, 1.966, 8.19], [4.17, 0.168, 10.774], [7.487, 10.126, 0.16], [3.448, 10.851, 3.867], [9.228, 9.956, 8.796], [10.104, 5.964, 2.296], [3.413, 0.595, 6.693], [5.736, 3.988, 8.554], [11.001, 7.421, 10.44], [6.169, 7.013, 7.076]], "O": [[6.457, 2.628, 0.164], [8.722, 9.712, 5.811], [0.466, 0.521, 6.192], [7.759, 5.189, 0.703], [5.036, 5.718, 4.829], [4.18, 3.596, 6.265], [2.707, 9.933, 1.456], [6.18, 8.918, 4.452], [9.052, 1.137, 5.597], [9.221, 9.472, 3.082], [1.61, 3.271, 5.227], [10.784, 10.624, 0.37], [5.202, 8.555, 1.579], [9.165, 1.919, 0.096], [3.069, 8.975, 9.223], [0.678, 0.197, 3.477], [7.491, 4.309, 6.301], [9.215, 0.945, 3.048], [1.346, 0.264, 9.192], [3.417, 3.365, 11.085], [3.587, 8.835, 6.481], [2.742, 7.925, 3.847], [9.357, 4.683, 9.643], [8.961, 7.239, 7.32], [5.525, 8.363, 9.963], [8.351, 7.533, 10.205], [8.04, 7.653, 1.789], [3.058, 2.813, 8.635], [6.634, 1.102, 8.972], [5.025, 5.435, 0.004], [0.357, 3.034, 2.378], [0.387, 8.293, 2.144], [11.019, 6.351, 5.048], [1.868, 5.12, 9.06], [2.126, 1.35, 1.143], [2.525, 5.675, 6.071], [9.744, 3.575, 5.097], [3.83, 6.46, 8.6], [0.66, 2.368, 10.45], [0.443, 4.984, 0.224], [2.633, 7.379, 0.215], [0.282, 9.025, 4.686], [6.308, 1.163, 6.009], [5.894, 6.022, 2.382], [6.386, 9.635, 7.609]]}}, "run_times": ["melt and quench on the learned potential PET-MAD-S 1.6 (with VASP's single points, to correct its pressure), 6 runs (99 to 102 atoms): 9,122 to 17,584 s each on 4 vCPUs (AMD EPYC).", "r²SCAN+rVV10 relaxation in VASP, 6 runs (99 to 102 atoms): 1,783 to 10,842 s each on 16 vCPUs (AMD EPYC, Intel Xeon).", "r²SCAN response to a field in VASP, 4 runs (99 to 102 atoms): 2,737 to 7,657 s each on 16 vCPUs (AMD EPYC, Intel Xeon).", "r²SCAN response to a field in VASP (again, by damped steps, as the Born charges had missed their sum rule) (102 atoms): 7,615 s on 16 vCPUs (AMD EPYC).", "r²SCAN+rVV10 force constants in VASP, 4 runs (99 to 102 atoms): 1,400 to 1,557 s each on 16 vCPUs (AMD EPYC, Intel Xeon).", "r²SCAN+rVV10 elastic constants in VASP, 6 runs (99 to 102 atoms): 1,861 to 2,772 s each on 16 vCPUs (AMD EPYC).", "HSE06 levels in VASP, 4 runs (99 to 102 atoms): 409 to 1,090 s each on 16 vCPUs (AMD EPYC, Intel Xeon).", "r²SCAN optical spectrum in VASP, 4 runs (99 to 102 atoms): 1,203 to 2,197 s each on 16 vCPUs (AMD EPYC)."]}